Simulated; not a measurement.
{"formula": "LiNb3Rh4Bi4", "space_group": "I-42m", "property": "electric field gradients and quadrupole couplings", "method": {"name": "r²SCAN", "program": "dft", "known_error": "In our tests on 74 crystals, 83 quadrupole couplings of various elements lay typically 10% from the measured ones, and within 25% four times in five, though small ones can be far off."}, "notes": ["The gradients are for atoms at rest. Vzz is the tensor's principal value of largest size. A coupling is the size of eQVzz/h, for the isotope's tabulated quadrupole moment Q (Stone, IAEA, INDC(NDS)-0833, 2021, and for Bi arXiv:2503.19488). A site's number counts its element's sites in the structure's order. The gradients are calculated with harder PAW data than usual, which can change the gradients at elements other than Bi by about a tenth.", "Spin–orbit coupling is left out, which can move the gradients at and beside Bi. In our tests it moved some heavy elements' by next to nothing, and Bi's in Bi₂Se₃ by over half."], "caution": "The crystal's structure or ground state is in some doubt; see the notes after the results.", "structure": {"cell": {"a": 6.294, "c": 12.488}, "sites": [["Li", "2a", 0, 0, 0], ["Nb", "2b", 0, 0, 0.5], ["Nb", "4d", 0, 0.5, 0.25], ["Rh", "8i", 0.2309, 0.2309, 0.3688], ["Bi", "4c", 0, 0.5, 0], ["Bi", "4e", 0, 0, 0.2331]], "relaxed_in": "r²SCAN", "starting_structure": "a calculated one from the Open Quantum Materials Database"}, "values": {"sites": {"Li": {"Vzz_1e21_V_per_m2": 0.027, "asymmetry": 0.0, "isotope": "7Li", "quadrupole_coupling_size_MHz": 0.026, "highest_NQR_line_MHz": 0.013}, "Nb1": {"Vzz_1e21_V_per_m2": -2.12, "asymmetry": 0.0, "isotope": "93Nb", "quadrupole_coupling_size_MHz": 16.4, "highest_NQR_line_MHz": 2.74}, "Nb2": {"Vzz_1e21_V_per_m2": 0.51, "asymmetry": 0.0, "isotope": "93Nb", "quadrupole_coupling_size_MHz": 3.94, "highest_NQR_line_MHz": 0.657}, "Rh": {"Vzz_1e21_V_per_m2": -3.85, "asymmetry": 0.1}, "Bi1": {"Vzz_1e21_V_per_m2": 10.1, "asymmetry": 0.04, "Vzz_axis": "at right angles to c", "isotope": "209Bi", "quadrupole_coupling_size_MHz": 103, "highest_NQR_line_MHz": 17.1}, "Bi2": {"Vzz_1e21_V_per_m2": -12.2, "asymmetry": 0.09, "Vzz_axis": "at right angles to c", "isotope": "209Bi", "quadrupole_coupling_size_MHz": 124, "highest_NQR_line_MHz": 20.7}}}, "ground_state": {"method": "r²SCAN", "program": "dft", "energy_above_hull_meV_per_atom": 0, "magnetic_order": "none"}, "notes_on_the_results": {"notes": ["By Löwdin's projections, Bi1's p orbital along the axis of Vzz holds 1.22 electrons, and the two across it 1.20 each on average; Bi2's p orbital along the axis of Vzz holds 1.20 electrons, and the two across it 1.16 each on average. These counts move charge from anions to cations, so they compare only between sites with like neighbours, and to about 0.03 electron. In our tests an imbalance of under 0.2 electron followed the gradient poorly.", "The remaining notes are on the crystal's structure and ground state.", "Spin–orbit coupling narrows the gap in r²SCAN little, if at all. In our tests on such compounds of Pb, Bi or Po, that gap was typically 20 to 30% narrower than HSE06's, which may itself be too wide."]}, "run_times": {"this_property": ["r²SCAN single point with electric field gradients (12 atoms, 147 k-points, 800 eV cutoff): 97 s on 4 vCPUs (Intel Xeon).", "r²SCAN single point (12 atoms, 147 k-points): 51 s on 4 vCPUs (Intel Xeon).", "Together these used 9.9 vCPU-minutes."]}}